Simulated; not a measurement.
{"material": "amorphous La₉₅Zr₅ oxide", "family": "amorphous high-κ oxides", "design": {"base": "La", "second": "Zr", "second_percent": 5, "third": null, "third_percent": 0, "fourth": null, "fourth_percent": 0, "nitrogen": 0}, "nominal_atomic_percent": {"La": 37.62, "O": 60.4, "Zr": 1.98}, "method": "The learned potential PET-MAD-S 1.6 cooled 6 melts of about 101 atoms (starting temperature 3600 to 3900 K) at 80 to 760 K/ps, with its pressure corrected to DFT's, to 45% of their starting temperature, and then to 300 K in a few ps. r²SCAN+rVV10 then relaxed each glass's atoms and volume at 0 K. Springs kept the hot anions from pairing. So fast a quench leaves more disorder than a real glass has, and the composition may really crystallise or unmix. VASP then calculated the cells in r²SCAN+rVV10 at one k-point, without spin. A cell counts as relaxed if no force is over 0.15 eV/Å. A learned potential proposes how the ions follow a strain or a field, and directions in which it slides are pinned. That can leave one cell's modulus a fifth too high. The moduli are Voigt's averages, an upper bound. Neighbours are counted within 1.32 times the cation's usual distance to its three nearest anions, and their means are over the cations. The mean bond length averages each kind of bond's median. The formation energy is from the elements' crystals and molecules, whose runs had their own cutoff and k-meshes, with no correction. The electrons' responses are plain r²SCAN's. The spectrum is of independent electrons on a finer mesh, with the empty bands raised by HSE06's shift. Tauc's line is fitted where α is 30,000 to 200,000 per cm, and no gap is given where it ends well below the cells' lowest transitions. The index is at 633 nm, from ε∞ in a finite field, with that spectrum's dispersion.", "check_against_measurements": {"summary": "Against measurements on dense films and bulk glasses of oxides and oxynitrides, this method's mean error, and its root-mean-square error in a change, were: density 1% low and 5% (45 cases); Young's modulus 18% low and 21% (29 cases); index 1% high and 3% (34 cases); dielectric constant κ 3% low and 37% (76 cases); Tauc gap 13% low and 23% (31 cases, and 1 with no value). Over amorphous materials of all sorts, they were 1% high and 2% for 50 bond lengths, and 1% high and 13% for 53 coordination numbers. No formation energy or thermal conductivity was compared.", "properties": {"density": {"bar": "met", "least_change_taken_as_resolved": "12%"}, "Young's modulus": {"bar": "missed, with an error in a change of 21% (23% among films), against a bar of 11% and 64% for predicting no change", "least_change_taken_as_resolved": "26%"}, "refractive index": {"bar": "missed, with an error in a change of 4.1% among films, against a bar of 3.5% and 19% for predicting no change", "least_change_taken_as_resolved": "7%"}, "dielectric constant κ": {"bar": "missed, with an error in a change of 37% (45% among films), against a bar of 15% and 90% for predicting no change", "least_change_taken_as_resolved": "57%"}, "Tauc gap": {"bar": "missed, with an error in a change of 23%, against a bar of 9% and 39% for predicting no change", "least_change_taken_as_resolved": "26%"}, "mean bond length": {"bar": "missed, with an error in a change of 2.7% among films, against a bar of 2% and 22% for predicting no change", "least_change_taken_as_resolved": "4%"}, "mean coordination number": {"bar": "missed, with an error in a change of 13% (15% among films), against a bar of 10% and 69% for predicting no change", "least_change_taken_as_resolved": "17%"}}}, "known_limit": "In the comparison with measurements, five of nine films with much La or Zr had a calculated κ of 1.6 to 1.8 times the measured one, though two of LaLuO₃ had a third too little. So a rise in κ that comes from adding either may not be real.", "density_g_per_cm3": {"mean": 6.098, "standard_error": 0.046, "cells": 6}, "youngs_modulus_gpa": {"mean": 75.042, "standard_error": 2.453, "cells": 6}, "refractive_index": {"mean": 2.074, "standard_error": 0.013, "cells": 4}, "static_dielectric_constant": {"mean": 25.852, "standard_error": 1.852, "cells": 4}, "tauc_gap_ev": {"mean": 4.851, "standard_error": 0.073, "cells": 4}, "mean_coordination": {"mean": 6.221, "standard_error": 0.082, "cells": 6}, "mean_bond_length_angstrom": {"mean": 2.43, "standard_error": 0.004, "cells": 6}, "formation_energy_ev_per_atom": {"mean": -3.651, "standard_error": 0.005, "cells": 6}, "reuss_lower_bound_on_youngs_modulus_gpa": 65.788, "neighbours": {"La": {"O": {"number": 6.254, "median_distance_angstrom": 2.446}}, "O": {"La": {"number": 3.896, "median_distance_angstrom": 2.446}, "Zr": {"number": 0.183, "median_distance_angstrom": 2.089}}, "Zr": {"O": {"number": 5.583, "median_distance_angstrom": 2.089}}}, "spectrum": {"note": "Near and below the gap it includes the defect states that so fast a quench leaves.", "photon_energy_ev": [3.9, 4.4, 4.9, 5.4, 5.9, 6.4, 6.9, 7.4, 7.9], "epsilon_2": [0.0, 0.0, 0.056, 0.413, 1.319, 2.847, 4.743, 5.546, 4.999]}, "notes_on_the_results": {"remarks": ["4 of the 6 melts showed Bragg peaks at first, and ended amorphous only when cooled again, faster.", "HSE06's highest filled and lowest empty levels at Γ, which may be a defect's, lie 4.61, 4.60, 4.85, 4.58 eV apart in the cells. It puts the six levels on each side of the gap 1.06 eV further apart, on average, than r²SCAN does.", "Tauc's line is fitted to the cells' mean r²SCAN spectrum of independent electrons, raised by that much, where α is 30,000 to 200,000 cm⁻¹. α first reaches 10,000 cm⁻¹ at 5.05 eV and 100,000 cm⁻¹ at 5.75 eV.", "The cells' own indices are 2.045, 2.061, 2.092, 2.098, and those cells' mean density is 6.087 g/cm³."]}, "run_times": ["melt and quench on the learned potential PET-MAD-S 1.6 (with VASP's single points, to correct its pressure), 6 runs (101 atoms): 15,364 to 27,440 s each on 4 vCPUs (AMD EPYC).", "r²SCAN+rVV10 relaxation in VASP, 6 runs (101 atoms): 1,217 to 2,106 s each on 16 vCPUs (AMD EPYC, Intel Xeon).", "r²SCAN response to a field in VASP, 4 runs (101 atoms): 2,104 to 6,891 s each on 16 vCPUs (AMD EPYC, Intel Xeon).", "r²SCAN+rVV10 force constants in VASP, 4 runs (101 atoms): 1,582 to 2,297 s each on 16 vCPUs (AMD EPYC, Intel Xeon).", "r²SCAN+rVV10 elastic constants in VASP, 6 runs (101 atoms): 2,239 to 5,949 s each on 16 vCPUs (AMD EPYC, Intel Xeon).", "HSE06 levels in VASP, 4 runs (101 atoms): 410 to 582 s each on 16 vCPUs (Intel Xeon).", "r²SCAN optical spectrum in VASP, 4 runs (101 atoms): 1,378 to 2,998 s each on 16 vCPUs (AMD EPYC, Intel Xeon)."]}